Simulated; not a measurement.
{"formula": "CaZn(AsO4)(OH)", "space_group": "P2_12_12_1", "property": "dielectric response", "method": {"name": "r²SCAN perturbation theory, at 0 K", "program": "dft"}, "notes": ["Harmonic stretches of bonds to H lie several per cent above the real ones.", "Any group that turns in the real crystal, and would add to the static permittivity, is held here in one orientation.", "The indices and the reflectance, at normal incidence, hold well below the gap and above the vibrations, and the polarisability is by Clausius and Mossotti's relation. A single permittivity is a mean over directions, and the single index and the reflectance follow from the mean electronic permittivity. The principal indices are listed lowest first, and the birefringence is their spread.", "Tensors have x along a and y in the plane of a and b, and a Born tensor is that of the atom at its site's listed position, with a row for each direction of the field. An element's sites are numbered in the structure's order.", "The listed frequencies are harmonic, at Γ and transverse, with each degenerate set given once. Stability away from Γ wasn't calculated.", "The static permittivity is for a cell that keeps its shape, so it leaves out any part from a piezoelectric strain.", "The remaining notes are on the crystal's structure and ground state.", "The gap in r²SCAN is typically 20 to 30% too narrow, by our tests."], "structure": {"cell": {"a": 5.921, "b": 7.495, "c": 9.03}, "sites": [["Ca", "4a", 0.0239, 0.1308, 0.1718], ["Zn", "4a", 0.2423, 0.2643, 0.5062], ["H", "4a", 0.0215, -0.0061, 0.4796], ["As", "4a", 0.0172, 0.6239, 0.6766], ["O", "4a", 0.0082, 0.1078, 0.4271], ["O", "4a", 0.0108, 0.948, 0.9425], ["O", "4a", 0.0915, 0.7929, 0.5622], ["O", "4a", 0.2309, 0.1519, 0.7324], ["O", "4a", 0.2433, 0.6035, 0.791]], "relaxed_in": "r²SCAN", "starting_structure": "a measured one from the Crystallography Open Database"}, "values": {"static_permittivity": 10.7, "electronic_permittivity": 3.25, "ionic_permittivity": 7.41, "refractive_index": 1.8, "principal_refractive_indices": [1.79, 1.797, 1.82], "birefringence": 0.03, "reflectance_below_the_gap": 0.082, "electronic_polarisability_Å3_per_formula_unit": 10.2, "static_permittivity_tensor": [[9.85, 0, 0], [0, 10.5, 0], [0, 0, 11.6]], "electronic_permittivity_tensor": [[3.23, 0, 0], [0, 3.21, 0], [0, 0, 3.31]], "born_charges_e": [{"site": "Ca", "mean": 2.48, "tensor": [[2.57, 0.04, -0.06], [0.13, 2.25, 0.01], [0, -0.19, 2.63]]}, {"site": "Zn", "mean": 2.35, "tensor": [[2.28, 0.12, -0.32], [-0.23, 2.33, 0], [-0.25, -0.05, 2.45]]}, {"site": "H", "mean": 0.64, "tensor": [[0.31, -0.11, 0.03], [-0.15, 1.07, -0.42], [0.05, -0.36, 0.53]]}, {"site": "As", "mean": 3.38, "tensor": [[3.32, 0.06, 0], [0.12, 3.32, 0.17], [-0.01, 0.13, 3.5]]}, {"site": "O1", "mean": -1.63, "tensor": [[-1.53, 0.03, -0.03], [0.06, -1.72, 0.14], [-0.01, 0.13, -1.66]]}, {"site": "O2", "mean": -1.89, "tensor": [[-1.47, 0.06, -0.07], [0, -2.3, 0.62], [-0.03, 0.53, -1.89]]}, {"site": "O3", "mean": -1.75, "tensor": [[-1.4, -0.2, -0.01], [-0.27, -2.03, 0.48], [-0.01, 0.34, -1.81]]}, {"site": "O4", "mean": -1.79, "tensor": [[-2.1, -0.15, 0.44], [-0.14, -1.45, 0.14], [0.49, 0.15, -1.82]]}, {"site": "O5", "mean": -1.79, "tensor": [[-1.97, 0.07, -0.48], [0.13, -1.47, 0.01], [-0.58, -0.04, -1.93]]}], "infrared_active_frequencies_cm-1": [84, 85, 100, 103, 106, 118, 133, 136, 139, 146, 155, 162, 163, 166, 168, 172, 174, 183, 184, 195, 199, 207, 208, 209, 212, 223, 223, 228, 260, 269, 273, 279, 292, 325, 332, 333, 348, 351, 352, 372, 381, 389, 391, 397, 412, 415, 422, 424, 446, 447, 453, 461, 484, 492, 525, 526, 527, 763, 766, 778, 786, 786, 789, 791, 803, 812, 826, 831, 851, 937, 948, 952, 1001, 1001, 1001, 3414, 3418, 3424], "permittivity_that_each_adds": [0.3, 0.01, 0.16, 0.08, 0.27, 0.0, 0.57, 0.11, 0.02, 0.02, 0.32, 0.01, 0.01, 0.34, 0.32, 0.04, 0.36, 0.19, 0.11, 0.27, 0.06, 0.0, 0.06, 0.45, 0.5, 0.04, 0.71, 0.02, 0.0, 0.12, 0.05, 0.0, 0.01, 0.0, 0.09, 0.02, 0.38, 0.0, 0.01, 0.17, 0.0, 0.23, 0.05, 0.0, 0.0, 0.0, 0.2, 0.06, 0.0, 0.01, 0.01, 0.01, 0.0, 0.0, 0.03, 0.01, 0.04, 0.15, 0.07, 0.08, 0.03, 0.0, 0.0, 0.07, 0.0, 0.03, 0.02, 0.03, 0.0, 0.02, 0.0, 0.01, 0.0, 0.0, 0.02, 0.0, 0.02, 0.0], "other_optical_frequencies_cm-1": [85, 96, 100, 110, 122, 141, 150, 164, 190, 210, 228, 282, 321, 344, 350, 384, 421, 431, 461, 525, 759, 779, 798, 816, 933, 1005, 3417], "highest_polar_longitudinal_frequency_cm-1": 3451}, "measured": ["Measured: refractive index 1.763 (austinite, at 589 nm, middle principal value).", "Measured: refractive index 1.759 (austinite, at 589 nm, least principal value)."], "ground_state": {"method": "r²SCAN", "program": "dft", "energy_above_hull_meV_per_atom": 0, "magnetic_order": "none"}, "notes_on_the_results": {"notes": ["Of the 7.41 that the ions add to the mean permittivity, 0.71 comes from the vibration at 223 cm⁻¹ (kinetic energy 46% O, 31% Ca and 15% As). The lowest vibration that adds 0.1 or more is at 84 cm⁻¹ (47% Zn, 27% O and 18% Ca), and adds 0.30. The polar vibrations' mean frequency, weighted by what each adds and taken over inverse squares, is 172 cm⁻¹.", "The lowest optical vibration's kinetic energy is 47% Zn, 27% O and 18% Ca, and the highest one's 94% H."], "on_the_method": {"known_error": "In our tests against measurements, in r²SCAN, electronic permittivities of main-group and closed-shell compounds were typically 4% too high (65 crystals), and static ones under 20 were 4% off (85, mostly measured at room temperature), but no tested crystal was molecular or hydrogen-bonded."}}, "run_times": {"this_property": ["r²SCAN DFPT Γ-point phonons, permittivity and Born charges with their ground state (36 atoms, 24 k-points, further k-points of its own for the field's response): 1.9 min on 16 vCPUs (AMD EPYC)."]}}